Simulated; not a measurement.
{"formula": "Mg2PdSn2", "space_group": "I4_1/amd", "property": "plasma frequency and Fermi velocity", "method": {"name": "r²SCAN", "program": "The DFT code and BoltzTraP2 26.3.1", "known_error": "In our tests on 28 metals, its plasma frequencies missed the measured ones by 13% in the median and were mostly too high, most of all in the magnets Fe and FeSn, at 1.7 and 2.6 times the measured."}, "notes": ["BoltzTraP2 interpolated the bands from 638 irreducible k-points. The sums over the Fermi surface are at 300 K, without spin–orbit coupling. The plasma frequency is Drude's, unscreened. All electrons are taken to have one mean free path λ, which isn't calculated. Correlations that make electrons heavier are left out.", "The remaining notes are on the crystal's structure and ground state.", "r²SCAN puts grey tin, the reference for Sn, about 0.1 eV per atom too far below white tin, the metal (against the real difference in Mehl et al., arXiv:2010.07168). So a metal's formation energy can be about 0.1 eV too high for each Sn atom, as our fit to measured intermetallics also finds, with a wide scatter. That changes its energy above the hull only where elemental Sn is a competing phase."], "caution": "The crystal's structure or ground state is in some doubt; see the notes after the results.", "structure": {"origin_choice": 2, "cell": {"a": 4.672, "c": 19.658}, "sites": [["Mg", "8e", 0, 0.25, 0.0527], ["Pd", "4a", 0, 0.75, 0.125], ["Sn", "8e", 0, 0.25, 0.2009]], "relaxed_in": "r²SCAN", "starting_structure": "a guess, made by putting other elements into another crystal's structure, and relaxing or resizing it with learned potentials"}, "values": {"plasma_frequency_eV": 3.09, "rms_fermi_velocity_1e5_m_per_s": 6.19, "resistivity_times_mean_free_path_1e-16_ohm_m2": 35.4, "lowest_plasma_frequency_eV": 2.55, "highest_plasma_frequency_eV": 3.32, "resistivity_times_mean_free_path_along_best_axis_1e-16_ohm_m2": 30.9, "resistivity_times_mean_free_path_along_worst_axis_1e-16_ohm_m2": 50.0}, "ground_state": {"method": "r²SCAN", "program": "dft", "energy_above_hull_meV_per_atom": 19, "magnetic_order": "none"}, "notes_on_the_results": {"notes": ["The plasma frequency is 3.32 eV in the ab plane and 2.55 along c, with a root mean square of 3.09. On their own k-mesh, these sums have 0.20 states per eV and atom at the Fermi level.", "The resistivity times λ is 30.9 × 10⁻¹⁶ Ω m² in the ab plane and 50.0 along c, with a harmonic mean of 35.4.", "The remaining notes are on the crystal's structure and ground state.", "Learned potentials relaxed some other structures of this formula and put them higher, and DFT didn't calculate them, so one may still be lower."]}, "run_times": {"this_property": ["r²SCAN single point with band energies (10 atoms, 243 k-points, bands at 46 k-points): 27 s on 4 vCPUs (AMD EPYC).", "r²SCAN single point with band energies, 6 runs (10 atoms, 243 k-points): from 13 s (bands at 108 k-points) to 22 s (bands at 638 k-points) on 16 vCPUs (AMD EPYC), summing to 96 s.", "BoltzTraP2, band interpolation and Boltzmann transport, 4 runs (10 atoms): from 7 s (6 bands, 46 irreducible k-points) to 12 s (6 bands, 638 irreducible k-points) on 4 vCPUs (Intel Xeon), summing to 36 s.", "Together these used 30 vCPU-minutes."]}}